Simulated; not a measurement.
{"formula": "Rb2O", "space_group": "Fm-3m", "property": "Raman spectrum", "method": {"name": "harmonic modes at Γ, from force constants by displacements in r²SCAN+rVV10, and Born charges and Raman tensors by perturbation theory in r²SCAN, with Placzek's formula for a powder's areas at 532 nm and 300 K, off resonance", "program": "The DFT code, with our own scripts for the modes, their symmetries and their areas", "known_error": "In our tests on 40 insulators, half of 110 measured Raman lines were met within 1.4%, and nine in ten within 7%; the line of largest area was the one that is measured strongest in 8 of 10 crystals (whose spectra we took from memory), and no efficiency was set against a measured one."}, "notes": ["The remaining notes are on the crystal's structure and ground state.", "The gap in r²SCAN+rVV10 is typically 20 to 30% too narrow, by our tests."], "caution": "Some of these results are doubtful; see the notes after them.", "structure": {"cell": {"a": 6.691}, "sites": [["Rb", "8c", 0.25, 0.25, 0.25], ["O", "4a", 0, 0, 0]], "relaxed_in": "r²SCAN+rVV10", "starting_structure": "a measured one from the Crystallography Open Database"}, "values": {"lines_allowed_by_symmetry": 1, "strongest_line_cm-1": 113, "strongest_line_percent_of_area": 100, "strongest_line_efficiency_1e-9_per_cm_per_sr": 120, "total_efficiency_1e-9_per_cm_per_sr": 120, "lines": [{"frequency_cm-1": 113, "symmetry": "T2g", "area_percent_of_strongest": 100, "kinetic_energy_and_motion": "Rb 100%"}], "optical_modes_by_where_symmetry_allows_them": {"Raman": "T2g", "infrared": "T1u"}, "mean_electronic_permittivity": 3.25}, "ground_state": {"method": "r²SCAN+rVV10", "program": "dft", "energy_above_hull_meV_per_atom": 0, "magnetic_order": "none"}, "notes_on_the_results": {"notes": ["With a least direct gap of only 2.50 eV in r²SCAN+rVV10, the Raman strengths are rough, and in our test a gap of 1.2 eV gave ZnO the wrong strongest line. They grow fast as a gap narrows, so any error in the gap shows in them, and a laser of 2.33 eV that is near the real gap, or above it, gives other strengths, by resonance.", "A separate calculation of its harmonic spectrum, by frozen waves, found no imaginary mode at its own wavevectors."]}, "run_times": {"this_property": ["r²SCAN+rVV10 finite-difference Γ-point phonons with their ground state (3 atoms, 6×6×6 k-mesh): 11 s on 4 vCPUs (AMD EPYC).", "r²SCAN DFPT permittivity and Born charges with their ground state (3 atoms, 6×6×6 k-mesh, further k-points of its own for the field's response): 7 s on 4 vCPUs (AMD EPYC).", "r²SCAN DFPT Raman tensors and χ⁽²⁾ with their ground state (3 atoms, 5×5×5 k-mesh, further k-points of its own for the field's response): 9 s on 16 vCPUs (Intel Xeon).", "Together these used 3.6 vCPU-minutes."]}}